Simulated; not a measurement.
{"formula": "Mg4HgS5", "space_group": "R3m", "property": "point defect", "of": {"defect": "S vacancy", "site": ["S", "3a", 0, 0, 0.9505]}, "method": {"name": "HSE06 supercell at one k-point, with the atoms held where r²SCAN left them after a search in PBEsol, and corrected for its size", "program": "VASP 6.6.1, with our DFT code for the band gap and the permittivities, and pydefect 0.10.1 for the correction", "known_error": "Seven anion vacancies' levels were 0.5 eV from measured ones on average."}, "notes": ["Only the nearest neighbours are listed, so longer bonds may be left out.", "The remaining notes are on the crystal's structure and ground state.", "The gap in r²SCAN is typically 20 to 30% too narrow, by our tests."], "caution": "Some of these results are doubtful; see the notes after them.", "structure": {"cell": {"a": 4.044, "c": 49.432}, "sites": [["Mg", "3a", 0, 0, 0], ["Mg", "3a", 0, 0, 0.1969], ["Mg", "3a", 0, 0, 0.3988], ["Mg", "3a", 0, 0, 0.7978], ["Hg", "3a", 0, 0, 0.597], ["S", "3a", 0, 0, 0.1472], ["S", "3a", 0, 0, 0.3492], ["S", "3a", 0, 0, 0.5454], ["S", "3a", 0, 0, 0.7482], ["S", "3a", 0, 0, 0.9505]], "relaxed_in": "r²SCAN", "starting_structure": "a calculated one from the Alexandria database"}, "values": {"host_band_gap_eV": 2.28, "stable_charges": [2, 0, -2], "further_charges_may_be_stable": true, "transition_levels": [{"charges": "+2/0", "above_valence_band_eV": 0.73, "below_conduction_band_eV": 1.56}, {"charges": "0/-2", "above_valence_band_eV": 2.09, "below_conduction_band_eV": 0.2}]}, "ground_state": {"method": "r²SCAN", "program": "our DFT code", "energy_above_hull_meV_per_atom": 38, "magnetic_order": "none"}, "notes_on_the_results": {"notes": ["Charges from +2 to −2 were calculated, in a supercell of 70 atoms whose images lie 10.7 Å apart. There, at one mean-value k-point, away from Γ, VASP relaxed 16 defect structures with PBEsol, and then, with r²SCAN, the best at each charge that the defect held. A relaxation stops, often at its first step in the second functional, once it is predicted to gain under 4 meV more in the first or 8 meV in the second, and that gain is counted. One that runs out of steps may have up to 50 meV left. The size correction (after Kumagai and Oba) uses a static permittivity of 7.3 to 8.7 by axis. Of three sites it is on the one that is lowest at a charge of +2, by 1.36 and 1.43 eV in PBEsol. Its other charges were started only there, and on another site its levels may differ. Of the five sites that S has, only three were calculated.", "VASP then ran HSE06 on five of the defect's structures and on the perfect cell, with the atoms held. Those are the states that were stable in r²SCAN or might become so, and the hybrid hasn't tested any other charge. The valence-band top is the perfect cell's highest level, moved by r²SCAN's step from its k-point to the true top, and the gap of 2.3 eV is HSE06's by our DFT code. These values leave out spin–orbit coupling, which narrows the ground state's gap by 0.03 eV.", "As the Fermi level rises through the gap, the defect's charge goes from +2 to 0, then −2. (+2/0) lies 0.73 eV above the valence-band top and 1.56 eV below the conduction-band bottom. It takes more than one electron at once (negative U), and there the charge +1 lies 0.59 eV higher. (0/−2) lies 2.09 eV above the valence-band top and 0.20 eV below the conduction-band bottom. It takes more than one electron at once, but there the charge −1 lies 0.08 eV higher, so near that a negative U isn't shown.", "Counting from the valence-band top, the study from r²SCAN's energies, in the same gap, has (+2/0) at 0.55 eV; (0/−2) at 1.99 eV.", "At a charge of +2, its nearest Mg (at first 2.45 Å away) moves about 0.6 Å outwards, and its 3 nearest Hg (at first 2.54 Å away) move about 0.5 Å outwards. At a charge of 0, its nearest Mg (at first 2.45 Å away) moves about 0.2 Å outwards, and its 3 nearest Hg (at first 2.54 Å away) move about 0.65 Å inwards. At a charge of −2, one Hg atom nearby moves 1.5 Å towards the site, and then has 1 Mg at 2.66 Å, 2 S at 2.77 to 2.82 Å and 1 Hg at 3.16 Å.", "That near the conduction-band bottom, and at so high a charge, (0/−2) may not lie in the gap at all, given the error of the correction for the cell's size."]}, "run_times": {"this_property": ["Our DFT code, r²SCAN single point (10 atoms, 49 k-points): 8 s on 4 vCPUs (AMD EPYC).", "Our DFT code, HSE06 single point (10 atoms, 49 k-points): 19 s on 16 vCPUs (Intel Xeon).", "Our DFT code, r²SCAN single point with band energies (10 atoms, 100 k-points, bands at 4 k-points): 6 s on 4 vCPUs (AMD EPYC).", "Our DFT code, r²SCAN DFPT Γ-point phonons, permittivity and Born charges with their ground state (10 atoms, 100 k-points, further k-points of its own for the field's response): 55 s on 16 vCPUs (AMD EPYC).", "pydefect, finite-size charge corrections, 20 runs: 2 to 3 s each on 4 vCPUs, summing to 49 s.", "Its runs, timed or not, include those on the perfect crystal, and the semilocal search for the defect's structures."]}}